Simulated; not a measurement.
{"formula": "SrWO4", "space_group": "I4_1/a", "property": "the optical frequencies, with the atoms that move in each", "method": {"name": "lattice dynamics at Γ, starting from the crystal as relaxed in SCAN", "program": "VASP 6.6.1", "run_in": "SCAN", "as_run": ["VASP calculated the vibrations at Γ from displacements in SCAN, for the relaxed crystal."], "in_general": "The harmonic frequencies at the zone centre of the primitive cell are calculated in the ground state's own method and magnetic order, for a metal or an insulator. They leave out the longitudinal shift, anharmonicity and the rest of the zone, so they can't show that a crystal is stable. Against 15 or more crystals' measurements, r²SCAN's and HSE06's highest frequency was typically 2 or 3% off, more if soft. Our DFT code gives the force constants, or VASP the forces on displaced atoms, from which our own scripts take them. The scripts impose the crystal's symmetry and the acoustic sum rule, and find the modes."}, "notes": ["VASP calculated the vibrations at Γ from displacements in SCAN, for the relaxed crystal."], "values": {"lowest_optical_vibration_at_Γ_in_cm⁻¹": 75, "highest_vibration_at_Γ_without_the_longitudinal_shift_in_cm⁻¹": 943}, "structure": {"origin_choice": 2, "cell": {"a": 5.402, "c": 11.87}, "sites": [["Sr", "4a", 0, 0.25, 0.125], ["W", "4b", 0, 0.25, 0.625], ["O", "16f", 0.1438, 0.0153, 0.7076]], "relaxed_in": "SCAN", "starting_structure": "a calculated one from the Materials Project"}, "notes_on_the_results": {"notes": ["Optical vibrations at Γ in cm⁻¹, each with the element that has the largest share of its kinetic energy: 75 (79% W), 105 (×2, 67% W), 137 (×2, 76% O), 139 (×2, 80% Sr), 146 (70% Sr), 162 (×2, 50% Sr), 170 (93% Sr), 202 (100% O), 242 (100% O), 251 (×2, 91% O), 255 (90% O), 313 (×2, 91% O), 342 (99% O), 343 (100% O), 379 (97% O), 385 (×2, 96% O), 415 (98% O), 420 (100% O), 808 (90% O), 812 (×2, 88% O), 817 (×2, 88% O), 850 (88% O), 940 (100% O), 943 (100% O). In a polar crystal these are the transverse frequencies.", "Each element's frequency in cm⁻¹, if one of its atoms moved in every primitive cell, all in step, with the other atoms held, as a root mean square over sites and directions: Sr 144, W 306 and O 534. The root mean square of all the frequencies at Γ, with the three acoustic ones as zero, is 457 cm⁻¹."]}, "run_times": {"this_calculation": ["VASP, SCAN forces in one displaced cell for Γ phonons, 14 runs (12 atoms, 75 k-points): 96 s to 4.0 min each on 16 vCPUs, summing to 32 min."]}}